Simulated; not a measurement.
{"formula": "ZnF2", "space_group": "P4_2/mnm", "property": "relaxed structure and ground state", "method": {"name": "revPBE", "program": "dft", "in_general": "The crystal is relaxed with density functional theory in a plane-wave PAW code, using revPBE, a GGA functional, with spin. DFT starts from a learned potential's guess (PET-MAD or PET-OMat) where that lies near the starting structure, and from the starting structure too where the guess goes far. A few collinear magnetic orders are tried wherever a moment survives, and the relaxation keeps the starting symmetry unless such an order lowers it. All this is at 0 K, for perfectly ordered crystals, without zero-point energy, spin–orbit coupling, a Hubbard U or long-range dispersion forces."}, "structure": {"cell": {"a": 4.875, "c": 3.196}, "sites": [["Zn", "2a", 0, 0, 0], ["F", "4f", 0.3055, 0.3055, 0]], "relaxed_in": "revPBE", "starting_structure": "a measured one from the Crystallography Open Database", "before_relaxation": {"space_group": "P4_2/mnm", "cell": {"a": 4.704, "c": 3.134}, "sites": [["Zn", "2a", 0, 0, 0], ["F", "4f", 0.3035, 0.3035, 0]]}}, "values": {"volume_Å3_per_atom": 12.66, "density_g_per_cm3": 4.52, "formation_energy_eV_per_atom": -2.193, "band_gap_eV": 3.62, "least_direct_gap_eV": 3.67, "magnetic_order": "none"}, "measured": ["Measured at 293 K: a = 4.704 Å and c = 3.134 Å (O'Toole and Streltsov, Acta Crystallographica B, 2001; COD 2103615). The relaxed volume is 9.5% larger. In the measured cell, the relaxed fractional coordinates put every atom within 0.02 Å of its measured place."], "notes_on_the_results": {"notes": ["Relaxed ZnF₂: space group P4_2/mnm, 6 atoms in the primitive cell, 12.66 Å³ per atom, 4.52 g/cm³", "Neighbours: Zn has 6 F (4 at 2.09 and 2 at 2.11 Å) [ZnF₆ octahedron, angles 80 to 100°]. F has 3 Zn (2 at 2.09 and 1 at 2.11 Å). The shortest Zn–Zn distance is 3.20 Å.", "Formation energy: −2.193 eV per atom, from hcp Zn (space group P6_3/mmc) and F₂ molecules.", "Magnetism: no moments survive from a start with parallel spins.", "Band gap (revPBE): 3.62 eV, indirect, from R to Γ. The least direct gap is 3.67 eV, at Γ."]}, "run_times": {"this_calculation": ["revPBE single point, 2 runs (6 atoms): 2 s (504 k-points) and 3 s (128 k-points, spin-polarised) on 4 vCPUs (Intel Xeon).", "revPBE relaxation (6 atoms, 128 k-points, 9 steps): 9 s on 4 vCPUs (Intel Xeon).", "revPBE single point with band energies, 2 runs (6 atoms, 175 k-points): 1 s (bands at 17 k-points) and 4 s (bands at 94 k-points) on 4 vCPUs (Intel Xeon).", "Together these used 76 vCPU-seconds."]}}